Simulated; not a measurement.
{"formula": "LaIr2GaSn", "space_group": "P4/nmm", "property": "band gap", "method": {"name": "HSE06, without phonons or spin–orbit coupling", "program": "dft", "known_error": "In our tests HSE06 closed several narrow gaps, of up to 0.3 eV, and an optical one of 0.75 eV. A zero can also be false where the real crystal has a lower symmetry."}, "structure": {"origin_choice": 2, "cell": {"a": 4.377, "c": 10.701}, "sites": [["La", "2c", 0.25, 0.25, 0.2597], ["Ir", "2a", 0.75, 0.25, 0], ["Ir", "2c", 0.25, 0.25, 0.6187], ["Ga", "2b", 0.75, 0.25, 0.5], ["Sn", "2c", 0.25, 0.25, 0.8647]], "relaxed_in": "r²SCAN", "starting_structure": "a guess, made by putting other elements into a known structure and scaling its cell"}, "values": {"band_gap_eV": 0.0, "band_gap_with_spin_orbit_eV": null}, "ground_state": {"method": "r²SCAN", "program": "dft", "energy_above_hull_meV_per_atom": 44, "band_gap_eV": 0.0, "band_gap_with_spin_orbit_eV": 0.0, "magnetic_order": "none"}, "notes_on_the_results": {"notes": ["HSE06 with spin–orbit coupling wasn't run, since so plain a metal would have no gap with it either."]}, "run_times": {"this_property": ["HSE06 single point with band energies (10 atoms, 72 k-points, bands at 7 k-points): 42 s on 16 vCPUs (AMD EPYC)."]}}